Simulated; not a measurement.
{"film": "amorphous Ga₂O₃", "defect": "an oxygen vacancy", "method": "Plane-wave PAW DFT in VASP 6.6.1, with the potentials In_d, Ga_d_GW, Zn, O and H, at 450 eV, in a periodic amorphous cell of about 72 metal atoms, made self-consistent at the one k-point (¼, ¼, ¼). Each run begins with a rough one in PBEsol, which in a charged cell gives a BRMIX warning, as it starts from neutral atoms. Every run is a single point at a structure that r²SCAN relaxed in our DFT code, in a cell that a learned potential had quenched. A defect's structure is a minimum from a search about one site. It needn't be the lowest there, nor its charge the stable one. The cell has one defect for about 100 O, and a uniform background cancels any charge. Its O are matched to the perfect film's by the least movement, which also names any vacant site, and a distance from the defect is from the nearest of that site and its H. r²SCAN and LAK are meta-GGAs, and HSE06 is a screened hybrid. A shift is a core electron's binding energy, as XPS sees it, less its element's mean in the perfect cell. An initial-state shift has no hole, and is that of the depth of r²SCAN's 1s level, for the metals too. A shift with the hole comes from the cost in total energy of taking an electron from one atom's O 1s, In 3d, Ga 2p or Zn 2p shell and out of the cell, while the valence electrons relax, without spin, and the atoms and the other core electrons are held. That cost less the 1s level's depth is set against its mean over eight O, or two atoms of that metal, drawn at random from the perfect cell, and the difference is added to the initial-state shift. A defect's cell is aligned with the perfect one on the levels of the half of the atoms that lie furthest from the defect. The atoms described are any hydroxyl's O, the nearest metal to any H on metal and, where electrons are trapped, the nearby metal or pair of metals whose spheres gain most s electrons in r²SCAN. Beside an H, those must also match the metals that hold the electrons in our DFT code. If that leaves no O or no metal, the most changed one is added, which is that within 4 Å whose 1s level the defect moves most, up or down. In, Ga and Zn count as bonded to O within 2.65, 2.35 and 2.5 Å, and to H within 2.45, 2.2 and 2.25, and H to O within 1.3.", "film's_making": "The film is modelled by 8 cubic, periodic and stoichiometric cells of 180 atoms, with no surface and no hydrogen of their own. A learned potential cooled each from a melt, at 10 K/ps from 1,900 to 700 K, at no pressure. r²SCAN relaxed the cells to zero pressure, though a cube keeps a shear stress of about 1 GPa, and aged them: it put a vacancy (neutral, and +2) or a proton at each O, or a hydride beside each metal atom, relaxed, undid that and relaxed again, and kept any form that was over 0.04 eV lower with no O–O or metal–metal bond. A wider search can still find lower ones. A sputtered or ALD film isn't made so, and its structure may differ.", "known_errors": "An initial-state shift can have the wrong sign beside a defect: in our first 450 or so defects, r²SCAN's hole added 0.4 to 1.0 eV at a hydroxyl, and took 0.3 to 1.0 eV from a metal with trapped electrons, 0.2 ± 0.1 from a hydride's metal and 0.1 ± 0.2 from an O beside a vacancy. Beside a charged defect that was alone, with no free carriers, the shifts would be roughly 0.2 eV higher for each positive charge and lower for each negative one, which can be 100% of them, and that isn't added. The few drawn atoms leave the zero of the shifts with a hole unsure by about 0.04 eV, or 8% of a shift of 0.5 eV. In five defects' cells, a cutoff of 600 eV or four k-points moved r²SCAN's shifts by at most 0.01 eV, or 2% of their mean size. Between gases, such shifts were within about 5% of those of PySCF with all electrons, though each metal had only two or three gases. No larger cell was tried, and no second code has repeated a film.", "lab_check": "Against hydroxyls' measured O 1s shifts in eight crystalline hydroxides and oxyhydroxides, r²SCAN's were 14% (0.16 eV) off on average, mostly too small, which passes our bar of 25%. LAK's and HSE06's were 12% off. In amorphous InGaZnO₄, ZnGa₂O₄ and ZnAl₂O₄, seven separations of O 1s from a metal's line, less the same in that metal's own oxide, were 92% (0.23 eV) off in r²SCAN, which misses that bar, though the sources themselves scatter by 0.1 to 0.3 eV. The shifts of metal–metal bonds in GaSe and InSe had the right sign and were 33% too small, but are too few for a test. No shift at a vacancy or a hydride was checked.", "series": "XPS shifts: oxygen vacancies in amorphous Ga₂O₃", "cell": {"name": "cell 8, site 121", "atoms_with_no_defect": "Ga72 O108", "side_Å": 12.96, "film's_density_g/cm³": 5.26}, "charge": "0", "metals_about_the_vacant_site_in_the_perfect_film": "Ga4", "atoms_within_4_Å_of_the_defect_or_described_below,_by_their_numbers_in_this_cell,_xyz_in_Å": "the vacant site: 0.00 0.00 0.00; Ga 34: 0.68 -1.04 0.13; Ga 30: -0.99 0.61 -1.27; Ga 47: 1.50 1.57 0.15; O 78: -0.04 2.28 -0.70; O 97: -2.18 0.98 0.18; O 89: 2.28 -0.06 0.74; Ga 45: -1.24 1.22 1.75; O 153: 0.54 1.38 2.01; O 80: -0.23 -2.44 1.04; O 176: 1.12 -2.09 -1.47; O 154: -1.62 -1.03 -2.25; O 107: 0.03 1.05 -3.04; O 133: 2.56 1.43 -1.52; O 86: -2.34 -0.03 2.49; Ga 33: -0.48 -2.50 -2.35; O 123: -2.51 1.51 -2.45; Ga 8: -3.78 0.14 0.64; O 87: 0.89 -1.72 3.36; O 117: 2.20 3.10 1.06; Ga 40: 1.79 1.54 -3.18", "atoms": [{"line": "O 1s of atom 153", "is": "the most changed O within 4 Å", "neighbours_(and_how_many_O_each_metal_has)": "Ga at 1.80 Å (4 O), Ga at 1.84 Å (4 O), Ga at 2.10 Å (5 O)", "from_the_defect_Å": 2.5, "in_the_perfect_film": "Ga at 1.81 Å (4 O), Ga at 1.82 Å (5 O), Ga at 2.09 Å (6 O)", "moved_from_there_Å": 0.13, "initial-state_shift_in_r²SCAN_eV": -0.05, "of_which_the_change_from_the_perfect_film_eV": 0.48, "shift_with_the_hole_eV": {"r²SCAN": -0.1, "LAK": -0.11, "HSE06": -0.1}}, {"line": "Ga 2p of atom 34", "is": "a metal with a share of the trapped electrons", "neighbours": "O at 1.90, 1.96 and 1.97 Å; nearest metal Ga at 2.73 Å", "from_the_defect_Å": 1.25, "in_the_perfect_film": "O at 1.86, 1.90, 1.93, 1.94 and 2.13 Å; nearest metal Ga at 2.92 Å", "moved_from_there_Å": 0.72, "s_electrons_gained_in_r²SCAN": 0.17, "initial-state_shift_in_r²SCAN_eV": 0.0, "of_which_the_change_from_the_perfect_film_eV": -0.04, "shift_with_the_hole_eV": {"r²SCAN": -0.55, "LAK": -0.55, "HSE06": -0.58}}, {"line": "Ga 2p of atom 30", "is": "a metal with a share of the trapped electrons", "neighbours": "O at 1.91, 2.01, 2.01, 2.09 and 2.13 Å; nearest metal Ga at 2.73 Å", "from_the_defect_Å": 1.72, "in_the_perfect_film": "O at 1.93, 1.93, 2.00, 2.00, 2.02 and 2.08 Å; nearest metal Ga at 2.73 Å", "moved_from_there_Å": 0.26, "s_electrons_gained_in_r²SCAN": 0.05, "initial-state_shift_in_r²SCAN_eV": -0.04, "of_which_the_change_from_the_perfect_film_eV": 0.28, "shift_with_the_hole_eV": {"r²SCAN": -0.54, "LAK": -0.53, "HSE06": -0.57}}], "other_atoms_within_4_Å": {"columns": "the atom (and its neighbours), its distance from the defect in Å, its initial-state shift in r²SCAN, and the change in that from the perfect film, in eV", "rows": ["Ga 47 (5 O, was 6 O) 2.18 0.20 0.39", "O 78 (Ga3) 2.38 0.13 0.42", "O 97 (Ga3) 2.39 -0.19 0.31", "O 89 (Ga3) 2.40 -0.38 0.09", "Ga 45 (4 O, was 5 O) 2.47 -0.13 0.23", "O 80 (Ga3) 2.66 -0.19 0.09", "O 176 (Ga3) 2.79 0.43 -0.21", "O 154 (Ga3) 2.96 0.11 0.06", "O 107 (Ga3) 3.22 0.00 0.01", "O 133 (Ga3) 3.30 0.43 0.05", "O 86 (Ga2, was Ga3) 3.41 -0.36 -0.05", "Ga 33 (4 O) 3.46 0.03 -0.12", "O 123 (Ga3) 3.82 -0.29 -0.17", "Ga 8 (4 O, was 5 O) 3.84 0.10 0.11", "O 87 (Ga3) 3.88 -0.33 -0.14", "O 117 (Ga4) 3.95 0.34 0.23", "Ga 40 (4 O) 3.96 0.37 -0.01"]}, "initial-state_shifts_in_r²SCAN_of_the_cell's_107_O": {"mean_change_from_the_perfect_film_of_the_13_within_4_Å_eV": 0.09, "greatest_eV": {"here": 0.72, "at_the_same_sites_in_the_perfect_film": 0.71}, "number_over_+0.8_eV": {"here": 0, "at_the_same_sites_in_the_perfect_film": 0}}, "mean_seconds_for_one_hole_on_16_vCPUs,_with_the_last_two_starting_from_r²SCAN's_orbitals": {"the start in PBEsol": 272, "r²SCAN": 367, "LAK": 362, "HSE06": 2794}, "run_times": ["r²SCAN ground state, with core levels and field gradients, in VASP, 2 runs (179 to 180 atoms): 555 to 736 s each on 16 vCPUs (AMD EPYC, Intel Xeon).", "single points with a core hole in r²SCAN, then LAK, then HSE06, in VASP, 3 runs (179 atoms): 2,629 to 4,848 s each on 16 vCPUs (AMD EPYC, Intel Xeon).", "LAK ground state, with core levels and field gradients, in VASP (179 atoms): 563 s on 16 vCPUs (Intel Xeon).", "HSE06 ground state, with core levels and field gradients, in VASP (179 atoms): 2,377 s on 16 vCPUs (Intel Xeon)."]}